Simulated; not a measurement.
{"formula": "Mg2Ir5B2As", "space_group": "P4/mbm", "property": "plasma frequency and Fermi velocity", "method": {"name": "r²SCAN", "program": "The DFT code and BoltzTraP2 26.3.1", "known_error": "In our tests on 28 metals, its plasma frequencies missed the measured ones by 13% in the median and were mostly too high, most of all in the magnets Fe and FeSn, at 1.7 and 2.6 times the measured."}, "notes": ["BoltzTraP2 interpolated the bands from 1380 irreducible k-points. The sums over the Fermi surface are at 300 K, without spin–orbit coupling. The plasma frequency is Drude's, unscreened. All electrons are taken to have one mean free path λ, which isn't calculated. Correlations that make electrons heavier are left out."], "values": {"plasma_frequency_eV": 4.15, "rms_fermi_velocity_1e5_m_per_s": 5.58, "resistivity_times_mean_free_path_1e-16_ohm_m2": 17.5, "lowest_plasma_frequency_eV": 2.96, "highest_plasma_frequency_eV": 5.85, "resistivity_times_mean_free_path_along_best_axis_1e-16_ohm_m2": 9.2, "resistivity_times_mean_free_path_along_worst_axis_1e-16_ohm_m2": 31.8}, "structure": {"cell": {"a": 9.393, "c": 2.963}, "sites": [["Mg", "4g", 0.1747, 0.6747, 0], ["Ir", "2c", 0, 0.5, 0.5], ["Ir", "8j", 0.0734, 0.215, 0.5], ["B", "4g", 0.3748, 0.8748, 0], ["As", "2a", 0, 0, 0]], "relaxed_in": "r²SCAN", "starting_structure": "a calculated one from the Materials Project"}, "ground_state": {"method": "r²SCAN", "program": "dft", "energy_above_hull_meV_per_atom": 22, "magnetic_order": "none"}, "notes_on_the_results": {"notes": ["The plasma frequency is 2.96 eV in the ab plane and 5.85 along c, with a root mean square of 4.15.", "The resistivity times λ is 31.8 × 10⁻¹⁶ Ω m² in the ab plane and 9.20 along c, with a harmonic mean of 17.5."]}, "run_times": {"this_property": ["r²SCAN single point with band energies, 10 runs (20 atoms, 162 k-points): from 7 s (bands at 45 k-points) to 56 s (bands at 690 k-points) on 16 vCPUs, summing to 5.0 min.", "BoltzTraP2, band interpolation and Boltzmann transport, 5 runs (20 atoms, 10 bands): from 3 s (45 irreducible k-points) to 20 s (1,380 irreducible k-points) on 4 vCPUs (Intel Xeon), summing to 39 s.", "Together these used 83 vCPU-minutes."]}}